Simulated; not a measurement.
{"material": "Sr(111) on ZrN(110) (rock salt structure)", "family": "metal films on conducting carbides and nitrides", "design": {"metal": "Sr(111)", "substrate": "ZrN(110)"}, "interface": "Sr(111) on ZrN(110) (rock salt structure)", "metal_structure": "fcc", "model": "A clean film on a clean face, at 0 K. It is strained to a common cell with at least six of its atoms to a layer, and never to a smaller one or a multiple of that, even where the two lattices match, so it usually meets the face at many different sites. The work of adhesion is the work to part them, or twice the metal's surface energy if that is less. The contact angle follows from it by the Young–Dupré equation.", "method": "r²SCAN+rVV10 with PAW at 450 eV, in the DFT code. The learned potential PET-MAD searched for the face's reconstruction and the film's placing, and DFT relaxed the lowest that it found, with the ceramic's lower half held and the film's outer layers rigid. There is no dipole correction. Each material's crystal and surface energy, and an insulator's band edges, were calculated once beforehand, and aren't among this design's timed runs.", "check_against_measurements": {"summary": "The work of adhesion was compared with published wetting, mostly read at second hand (Samsonov 1980, Xiao 1996, Nicholas 1998, Frage 2002, and others). Nearly all is of liquid drops, whose works were divided by 0.78, the median ratio of the liquids' measured tensions to the calculated surface energies. Only six pairs on these crystals were scored, too few for a verdict. Changes between Ag, Cu, Co and Ni on TiN were 0.89 J/m² off, against 1.68 for predicting none. The one change of substrate was 2.7 J/m² off, against a single doubtful angle for Co on ZrN, so the least change is supported only for a change of metal. On TiN and TiC, Ag, Cu, Co and Sn came out 0.5 to 1.2 J/m² too high. Pairs that reacted in the laboratory or were disputed were left out, though some are allowed here, such as Co on TiC. The angle was not scored, and the height is unchecked. Those six are all on the rock salt structure. Two that were found later, Cu on Mo₂C and Ag on Ti₂SnC, were missed by 0.1 and 0.2 J/m². The second was calculated to wet fully, so its value is just twice silver's surface energy. The other structures are unchecked, as are films of Sb, Bi and compounds.", "properties": {"work of adhesion": {"bar": "missed, with an error in a change of 1.30 J/m² where at most 0.45 was allowed, on 4 independent changes where 8 were needed", "least_change_taken_as_resolved": "1.5 J/m²"}}}, "caution": "Some of these results are doubtful; see the notes after them.", "work_of_adhesion_J_per_m2": 0.86, "work_to_part_J_per_m2": 2.19, "work_to_part_before_sides_relax_J_per_m2": 3.1, "work_to_part_by_PET_MAD_J_per_m2": 2.1, "given_back_as_sides_relax_J_per_m2": {"film": 0.81, "ceramic": 0.09}, "contact_angle_degrees": 0, "metal_surface_energy_J_per_m2": 0.43, "ceramic_surface_energy_mean_of_both_faces_J_per_m2": 3.06, "first_layer_above_highest_ceramic_atom_angstrom": 2.03, "first_layer_to_nearest_ceramic_atom": {"Sr–Zr": {"least_angstrom": 3.47, "mean_angstrom": 3.51, "film_atoms": 8, "film_atoms_near_the_least": 8, "near_means_within_angstrom": 0.35}, "Sr–N": {"least_angstrom": 2.59, "mean_angstrom": 2.6, "film_atoms": 8, "film_atoms_near_the_least": 8, "near_means_within_angstrom": 0.35}}, "in_the_top_angstrom_of_a_cell_of_the_bare_face": "1 N and 1 Zr", "area_angstrom2": 118.5, "film_principal_strains": [-0.0091, -0.0616], "angle_as_laid_between_film_shortest_in_plane_bond_and_face_shortest_repeat_degrees": 15.8, "k_mesh": [3, 3, 1], "structure_relaxed_by_PET_MAD": {"cell_angstrom": [[-9.71, -4.577, 0.0], [6.473, -9.154, 0.0], [0.0, 0.0, 31.976]], "elements": ["Zr", "Zr", "Zr", "Zr", "Zr", "Zr", "Zr", "Zr", "N", "N", "N", "N", "N", "N", "N", "N", "Zr", "Zr", "Zr", "Zr", "Zr", "Zr", "Zr", "Zr", "N", "N", "N", "N", "N", "N", "N", "N", "Zr", "Zr", "Zr", "Zr", "Zr", "Zr", "Zr", "Zr", "N", "N", "N", "N", "N", "N", "N", "N", "Zr", "Zr", "Zr", "Zr", "Zr", "Zr", "Zr", "Zr", "N", "N", "N", "N", "N", "N", "N", "N", "Zr", "Zr", "Zr", "Zr", "Zr", "Zr", "Zr", "Zr", "N", "N", "N", "N", "N", "N", "N", "N", "Zr", "Zr", "Zr", "Zr", "Zr", "Zr", "Zr", "Zr", "N", "N", "N", "N", "N", "N", "N", "N", "Sr", "Sr", "Sr", "Sr", "Sr", "Sr", "Sr", "Sr", "Sr", "Sr", "Sr", "Sr", "Sr", "Sr", "Sr", "Sr", "Sr", "Sr", "Sr", "Sr", "Sr", "Sr", "Sr", "Sr", "Sr", "Sr", "Sr", "Sr", "Sr", "Sr", "Sr", "Sr"], "positions_angstrom": [[1.619, -11.441, 5.529], [-1.617, -6.864, 5.529], [-1.617, -2.287, 5.529], [1.619, -6.864, 5.529], [-8.09, -6.864, 5.529], [-1.617, -11.441, 5.529], [-4.854, -11.441, 5.529], [-4.854, -6.864, 5.529], [-4.854, -4.577, 5.5], [-1.617, -9.154, 5.5], [-1.617, -4.577, 5.5], [1.619, -9.154, 5.5], [1.619, -4.577, 5.5], [-8.091, -4.577, 5.5], [4.856, -9.154, 5.5], [-4.854, -9.154, 5.5], [-6.472, -4.576, 6.931], [-3.235, -9.153, 6.931], [-3.235, -4.576, 6.931], [0.001, -9.153, 6.931], [0.001, -4.576, 6.931], [-3.235, -13.73, 6.931], [3.238, -9.153, 6.931], [-6.472, -9.153, 6.931], [0.001, -11.442, 6.994], [-3.236, -6.865, 6.994], [-3.236, -2.288, 6.994], [0.001, -6.865, 6.994], [0.001, -2.288, 6.994], [-3.236, -11.442, 6.994], [3.237, -6.865, 6.994], [-6.472, -6.865, 6.994], [-4.855, -2.288, 8.634], [-1.618, -6.866, 8.634], [-1.618, -2.288, 8.634], [1.618, -6.866, 8.634], [1.618, -2.288, 8.634], [-1.618, -11.443, 8.634], [4.855, -6.866, 8.634], [-4.855, -6.866, 8.634], [-4.855, -4.577, 8.634], [-1.618, -9.154, 8.634], [-1.618, -4.577, 8.634], [1.618, -9.154, 8.634], [1.618, -4.577, 8.634], [-8.091, -4.577, 8.634], [4.855, -9.154, 8.634], [-4.855, -9.154, 8.634], [-6.477, -4.577, 10.277], [-3.24, -9.153, 10.275], [-3.239, -4.577, 10.274], [-0.002, -9.153, 10.274], [-0.001, -4.576, 10.276], [-0.002, 0.001, 10.279], [3.236, -9.153, 10.277], [3.234, -4.576, 10.28], [-0.0, -11.442, 10.258], [-3.238, -6.865, 10.258], [-3.236, -2.288, 10.258], [0.003, -6.865, 10.258], [0.001, -2.288, 10.26], [-3.237, -11.442, 10.26], [3.238, -6.865, 10.26], [-6.475, -6.865, 10.261], [1.614, -11.442, 11.955], [-1.621, -6.864, 11.947], [-1.62, -2.289, 11.953], [1.62, -6.864, 11.955], [-8.096, -6.864, 11.962], [-1.622, -11.439, 11.953], [-4.857, -11.442, 11.961], [-4.864, -6.865, 11.954], [-4.859, -4.577, 11.941], [-1.618, -9.152, 11.939], [-1.617, -4.578, 11.939], [1.623, -9.154, 11.942], [1.622, -4.577, 11.947], [-8.092, -4.576, 11.947], [4.856, -9.155, 11.946], [-4.859, -9.155, 11.947], [-6.477, -4.573, 13.433], [-3.239, -9.144, 13.425], [-3.241, -4.582, 13.419], [0.001, -9.144, 13.42], [-0.0, -4.582, 13.425], [-3.238, -13.729, 13.433], [3.237, -9.154, 13.431], [-6.475, -9.151, 13.441], [0.003, -11.442, 13.521], [-3.238, -6.867, 13.519], [-3.239, -2.295, 13.52], [0.002, -6.87, 13.521], [-0.001, -2.295, 13.53], [-3.235, -11.443, 13.528], [3.242, -6.87, 13.532], [-6.478, -6.866, 13.533], [-4.825, -11.471, 15.637], [-11.315, -15.934, 15.592], [-11.329, -11.427, 15.615], [-4.866, -16.099, 15.592], [-1.643, -15.984, 15.647], [-8.089, -16.035, 15.628], [-1.61, -20.612, 15.632], [-8.094, -20.604, 15.628], [-8.645, -14.038, 19.321], [-5.809, -11.206, 19.629], [-12.614, -13.08, 19.327], [-7.303, -18.139, 19.299], [-4.594, -15.11, 19.512], [-11.361, -17.063, 19.448], [-3.342, -19.096, 19.355], [-0.439, -16.391, 19.626], [-10.959, -14.535, 22.974], [-8.127, -11.674, 22.974], [-5.295, -8.814, 22.974], [-9.745, -18.54, 22.974], [-6.913, -15.679, 22.974], [-4.081, -12.819, 22.974], [-5.7, -19.684, 22.974], [-2.868, -16.824, 22.974], [-6.374, -13.391, 26.476], [-13.251, -15.107, 26.476], [-10.419, -12.247, 26.476], [-5.16, -17.396, 26.476], [-2.328, -14.535, 26.476], [-9.206, -16.252, 26.476], [-1.114, -18.54, 26.476], [-7.992, -20.257, 26.476]]}, "structure_relaxed_by_DFT": {"cell_angstrom": [[-9.71, -4.577, 0.0], [6.473, -9.154, 0.0], [0.0, 0.0, 31.976]], "elements": ["Zr", "Zr", "Zr", "Zr", "Zr", "Zr", "Zr", "Zr", "N", "N", "N", "N", "N", "N", "N", "N", "Zr", "Zr", "Zr", "Zr", "Zr", "Zr", "Zr", "Zr", "N", "N", "N", "N", "N", "N", "N", "N", "Zr", "Zr", "Zr", "Zr", "Zr", "Zr", "Zr", "Zr", "N", "N", "N", "N", "N", "N", "N", "N", "Zr", "Zr", "Zr", "Zr", "Zr", "Zr", "Zr", "Zr", "N", "N", "N", "N", "N", "N", "N", "N", "Zr", "Zr", "Zr", "Zr", "Zr", "Zr", "Zr", "Zr", "N", "N", "N", "N", "N", "N", "N", "N", "Zr", "Zr", "Zr", "Zr", "Zr", "Zr", "Zr", "Zr", "N", "N", "N", "N", "N", "N", "N", "N", "Sr", "Sr", "Sr", "Sr", "Sr", "Sr", "Sr", "Sr", "Sr", "Sr", "Sr", "Sr", "Sr", "Sr", "Sr", "Sr", "Sr", "Sr", "Sr", "Sr", "Sr", "Sr", "Sr", "Sr", "Sr", "Sr", "Sr", "Sr", "Sr", "Sr", "Sr", "Sr"], "positions_angstrom": [[1.619, -11.441, 5.529], [-1.617, -6.864, 5.529], [-1.617, -2.287, 5.529], [1.619, -6.864, 5.529], [-8.09, -6.864, 5.529], [-1.617, -11.441, 5.529], [-4.854, -11.441, 5.529], [-4.854, -6.864, 5.529], [-4.854, -4.577, 5.5], [-1.617, -9.154, 5.5], [-1.617, -4.577, 5.5], [1.619, -9.154, 5.5], [1.619, -4.577, 5.5], [-8.091, -4.577, 5.5], [4.856, -9.154, 5.5], [-4.854, -9.154, 5.5], [-6.472, -4.576, 6.931], [-3.235, -9.153, 6.931], [-3.235, -4.576, 6.931], [0.001, -9.153, 6.931], [0.001, -4.576, 6.931], [-3.235, -13.73, 6.931], [3.238, -9.153, 6.931], [-6.472, -9.153, 6.931], [0.001, -11.442, 6.994], [-3.236, -6.865, 6.994], [-3.236, -2.288, 6.994], [0.001, -6.865, 6.994], [0.001, -2.288, 6.994], [-3.236, -11.442, 6.994], [3.237, -6.865, 6.994], [-6.472, -6.865, 6.994], [-4.855, -2.288, 8.634], [-1.618, -6.866, 8.634], [-1.618, -2.288, 8.634], [1.618, -6.866, 8.634], [1.618, -2.288, 8.634], [-1.618, -11.443, 8.634], [4.855, -6.866, 8.634], [-4.855, -6.866, 8.634], [-4.855, -4.577, 8.634], [-1.618, -9.154, 8.634], [-1.618, -4.577, 8.634], [1.618, -9.154, 8.634], [1.618, -4.577, 8.634], [-8.091, -4.577, 8.634], [4.855, -9.154, 8.634], [-4.855, -9.154, 8.634], [-6.474, -4.578, 10.288], [-3.237, -9.154, 10.285], [-3.237, -4.578, 10.285], [0.001, -9.154, 10.286], [0.001, -4.577, 10.286], [0.0, -0.0, 10.286], [3.238, -9.154, 10.287], [3.237, -4.577, 10.289], [-0.0, -11.444, 10.263], [-3.238, -6.866, 10.264], [-3.236, -2.288, 10.264], [0.002, -6.865, 10.263], [0.001, -2.288, 10.265], [-3.237, -11.444, 10.265], [3.238, -6.865, 10.264], [-6.475, -6.866, 10.264], [1.618, -11.444, 11.946], [-1.617, -6.865, 11.941], [-1.618, -2.293, 11.946], [1.624, -6.865, 11.949], [-8.09, -6.864, 11.951], [-1.617, -11.438, 11.946], [-4.855, -11.444, 11.95], [-4.86, -6.867, 11.948], [-4.859, -4.578, 11.861], [-1.619, -9.152, 11.86], [-1.617, -4.578, 11.86], [1.623, -9.154, 11.861], [1.622, -4.576, 11.863], [-8.092, -4.575, 11.862], [4.856, -9.156, 11.862], [-4.858, -9.156, 11.863], [-6.476, -4.578, 13.386], [-3.24, -9.148, 13.376], [-3.241, -4.588, 13.375], [0.006, -9.143, 13.376], [0.005, -4.578, 13.378], [-3.236, -13.731, 13.382], [3.239, -9.156, 13.386], [-6.473, -9.154, 13.392], [0.001, -11.442, 13.504], [-3.239, -6.868, 13.502], [-3.238, -2.292, 13.504], [0.004, -6.865, 13.504], [-0.002, -2.289, 13.51], [-3.235, -11.444, 13.508], [3.241, -6.869, 13.52], [-6.477, -6.866, 13.521], [-4.824, -11.51, 15.564], [-11.315, -15.906, 15.531], [-11.325, -11.428, 15.538], [-4.873, -16.109, 15.538], [-1.645, -15.95, 15.573], [-8.095, -16.043, 15.535], [-1.607, -20.584, 15.569], [-8.094, -20.634, 15.571], [-8.625, -13.996, 19.024], [-5.808, -11.166, 19.461], [-12.585, -13.102, 19.12], [-7.323, -18.149, 19.026], [-4.613, -15.058, 19.329], [-11.334, -17.113, 19.273], [-3.374, -19.049, 19.157], [-0.435, -16.431, 19.447], [-10.96, -14.538, 22.808], [-8.129, -11.678, 22.808], [-5.297, -8.817, 22.808], [-9.747, -18.543, 22.808], [-6.915, -15.682, 22.808], [-4.083, -12.822, 22.808], [-5.701, -19.688, 22.808], [-2.869, -16.827, 22.808], [-6.375, -13.394, 26.31], [-13.253, -15.11, 26.31], [-10.421, -12.25, 26.31], [-5.162, -17.399, 26.31], [-2.33, -14.538, 26.31], [-9.207, -16.255, 26.31], [-1.116, -18.543, 26.31], [-7.994, -20.26, 26.31]]}, "work_of_adhesion_is_capped": "The calculated work to part is larger than the metal's own work of cohesion, so the work of adhesion is the latter. The work to part is the interface's, and a margin of under about 0.1 J/m² doesn't settle which would break first.", "notes_on_the_results": {"known_limit": "The work to part is the strained film's, while the metal's surface energy is the unstrained one. The contact angle, the cap on the work of adhesion and any interface energy therefore mix the two, and may be biased where the strain changes the film's area by over 5%, as it does in this cell. The size of that bias wasn't calculated. ", "warnings": ["The first layer's atoms have moved sideways against one another by 1.6 Å in rms, so that layer has turned or rearranged under the rest of the film, and the results are for that structure. In PET-MAD this placing takes 2.10 J/m² to part, against a median of 2.09 for all 16."]}, "run_times": ["search of a film's placings with PET-MAD (128 atoms): 177 s on 16 vCPUs (AMD EPYC).", "r²SCAN+rVV10 relaxation of a slab, 6 runs (32 to 128 atoms): 62 to 1,070 s each on 16 vCPUs (AMD EPYC, Intel Xeon)."]}